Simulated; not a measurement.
{"material": "amorphous SiO₂/largely crystalline HfO₂ with an oxide layer of 75% Ac and 25% Pb", "family": "dipole layers between amorphous silica and largely crystalline hafnia", "design": {"dopant": "Pb", "codopant": "Ac", "share": 75}, "added_cations_1e14_per_cm2": {"Ac": 5.44, "Pb": 1.81}, "method": "Learned potentials made this structure. NEP89 quenched the two films, and PET-MAD relaxed them, and then, with every mass set to 25 u, melted the middle of the stack at 5000 K, held it at 3200 K for 4.5 ps, cooled it to 1400 K in 9 ps and then to 100 K, and relaxed it. r²SCAN at 500 eV (PAW, Γ point, dipole correction) then relaxed it for up to 12 steps, towards 0.12 eV/Å. Atoms tagged 0 stayed where the potentials put them, and those tagged 2 moved as one body. The undoped stacks' and crystalline oxides' values were calculated beforehand in the DFT code, with the same PAW files. A threshold shift is the vacuum step of a blank, which is the same stack with a layer of HfO₂, less this stack's.", "check_against_measurements": "This method missed its check: for six elements, differences between mean shifts were 0.32 V off, where 0.25 was allowed and predicting no change gives 0.44. That supports a large change's direction, and not its size. The other quantities are unchecked. No measured shift was compared for Ac. No measured shift was compared for Pb.", "limits": "There is no silicon channel, gate metal or fixed charge, and the layer was put at the interface by hand. The potentials have no explicit long-range electrostatics. PET-MAD's energies favour large dipoles more than r²SCAN's do, so it probably exaggerates differences between layers. The slab's free faces can set its gap. The melt's height is fixed by an assumed volume for each oxide, which the added thickness mostly repeats.", "note": "This is one small glass. Its step scatters from glass to glass by 0.6 to 1.2 V, depending on the layer, so only the mean of many is a prediction. A state's shares are as the DFT code divides it among the atoms, and another division would give other shares.", "zero_of_the_shifts": "The blank only adds HfO₂ to HfO₂, which should shift nothing, yet its vacuum step lies 0.26 ± 0.05 V from that of the stack with no layer, for an unknown cause. So the zero of these shifts is unsure by about that much, and those from the blank were mostly more negative than the measured ones.", "threshold_shift_of_all_cells_V": {"mean": -0.815, "standard_error": 0.072, "cells": 127, "mean_from_the_stack_with_no_layer": -0.549}, "r2SCAN": {"vacuum_step_hafnia_less_silica_eV": -1.489, "slab_gap_eV": 3.862, "highest_filled_state_shares": {"Si": 0.01, "O": 0.89, "Hf": 0.02, "Ac": 0.08, "Pb": 0.0}, "lowest_empty_state_shares": {"Si": 0.0, "O": 0.4, "Hf": 0.6, "Ac": 0.0, "Pb": 0.0}, "threshold_shift_V": -0.137, "largest_force_left_eV_per_angstrom": 0.105, "dopants": {"Ac": {"effective_coordination_number": 5.18, "oxygen_bond_angstrom": 2.509, "share_of_its_oxygens_on_Si": 0.48, "share_of_its_oxygens_on_Hf": 0.52}, "Pb": {"effective_coordination_number": 3.75, "oxygen_bond_angstrom": 2.4, "share_of_its_oxygens_on_Si": 0.67, "share_of_its_oxygens_on_Hf": 0.44}}, "Si_O_Si_bridges": 41, "oxygens_on_one_Si": 14, "O_O_bonds": 0}, "structure_from_the_learned_potentials": {"cell_angstrom": [10.5, 10.5, 30.0], "elements": "Si Si O O Si O O Si O Si Si Si O O O O Si Si O O O O Si O O O O O Si O Si O O O O O Si O Si O Si O O O O O O O O O Si O Si Si Si Si O Si O O O O O Si Si O O O O O O Si O O O O O O Hf O O O O O Hf O O Hf O Hf O O Hf O O O Hf Hf O Hf Hf O O Hf O O O O Hf Hf O Hf Hf Hf O O O O Hf O O O O O O O Hf O Hf Hf O O Hf O O O O Hf Hf Hf O Hf O O O O Ac Ac O O O O Ac O O O Pb Pb Ac Ac O O Ac", "tags": "1001111011100101110100101010010110101001110001111110100011100001001110101122122121122222211111211212222112122221212111122211111121222121212111221111111111111111111", "positions_angstrom": [[5.391, 9.228, 14.738], [10.06, 7.42, 6.444], [2.42, 7.739, 7.582], [3.608, 7.866, 9.783], [0.65, 2.335, 10.992], [0.639, 3.319, 9.702], [6.264, 5.538, 10.302], [6.4, 3.985, 6.99], [5.543, 9.684, 10.608], [0.798, 7.794, 18.761], [8.04, 2.141, 11.655], [7.18, 6.887, 6.138], [9.618, 8.591, 7.496], [2.054, 6.71, 19.024], [2.889, 2.609, 8.506], [0.76, 9.264, 9.987], [0.618, 4.036, 13.438], [7.515, 4.622, 9.787], [6.654, 5.325, 6.048], [9.676, 7.537, 11.374], [2.307, 5.9, 5.787], [6.117, 7.909, 5.407], [4.992, 5.167, 11.244], [0.992, 3.598, 6.981], [4.078, 4.254, 10.207], [8.722, 7.001, 5.578], [7.988, 6.195, 12.79], [6.251, 1.048, 8.554], [8.091, 9.01, 7.861], [5.267, 4.437, 12.65], [3.432, 8.661, 8.432], [1.602, 1.038, 10.725], [0.338, 9.473, 12.686], [0.709, 1.144, 8.428], [7.483, 3.26, 10.644], [4.889, 4.062, 7.56], [9.188, 6.006, 11.74], [2.571, 5.163, 8.261], [4.986, 8.916, 6.032], [1.665, 7.362, 11.587], [1.495, 0.081, 9.378], [9.936, 6.85, 18.685], [0.806, 8.001, 5.54], [0.138, 6.085, 7.205], [6.625, 2.439, 6.409], [4.214, 1.171, 11.542], [7.372, 0.799, 11.082], [10.224, 3.092, 14.389], [9.669, 1.941, 11.486], [8.86, 5.383, 10.271], [3.22, 7.66, 11.306], [2.778, 10.134, 8.425], [0.485, 8.502, 11.428], [1.266, 2.675, 8.315], [3.678, 4.028, 8.627], [6.469, 0.862, 6.929], [4.152, 6.46, 11.798], [4.613, 10.187, 11.862], [10.336, 5.112, 12.501], [7.447, 4.266, 8.19], [7.717, 10.283, 6.873], [4.834, 8.659, 7.638], [3.55, 8.438, 5.346], [6.684, 0.068, 9.837], [1.484, 5.181, 7.035], [7.299, 7.582, 7.623], [1.345, 2.972, 12.341], [7.807, 9.5, 9.353], [7.674, 2.317, 13.183], [5.354, 0.035, 6.005], [5.154, 10.183, 13.417], [2.321, 7.546, 5.968], [5.81, 9.905, 19.672], [7.944, 1.068, 21.015], [3.748, 4.551, 24.604], [6.193, 8.045, 24.651], [5.748, 7.706, 14.354], [6.513, 6.293, 22.839], [7.63, 1.045, 23.119], [2.522, 4.601, 20.958], [3.792, 6.29, 22.643], [7.229, 8.132, 17.519], [2.662, 8.136, 21.048], [9.047, 9.793, 22.642], [7.63, 4.544, 23.125], [9.001, 8.045, 24.6], [3.747, 1.046, 24.594], [2.382, 8.042, 23.121], [6.188, 1.041, 24.644], [9.277, 2.828, 20.583], [5.408, 2.295, 19.561], [9.014, 8.213, 15.67], [9.538, 10.062, 20.557], [6.756, 9.927, 15.244], [8.995, 1.047, 24.595], [8.525, 10.154, 18.802], [3.878, 9.682, 20.519], [10.295, 6.293, 24.228], [10.246, 4.503, 19.99], [2.382, 4.544, 23.125], [5.046, 9.791, 24.223], [6.512, 2.795, 22.837], [1.267, 9.794, 22.841], [6.396, 4.215, 19.074], [2.816, 2.899, 18.594], [6.192, 4.54, 24.655], [6.74, 0.984, 17.24], [9.04, 2.798, 22.643], [5.044, 6.292, 24.231], [2.378, 1.045, 23.123], [3.791, 2.801, 22.644], [8.954, 6.088, 20.462], [7.633, 8.043, 23.124], [3.629, 2.939, 20.438], [1.262, 6.292, 22.834], [7.539, 5.32, 15.922], [10.384, 5.644, 16.36], [10.48, 1.276, 20.394], [6.936, 1.011, 19.217], [8.999, 4.551, 24.601], [3.794, 9.791, 22.638], [1.261, 2.794, 22.834], [3.047, 1.028, 20.943], [8.076, 7.991, 20.803], [4.932, 4.749, 20.29], [7.494, 6.013, 18.98], [8.09, 9.857, 16.686], [5.471, 4.17, 17.418], [10.294, 9.792, 24.23], [3.69, 6.416, 20.495], [0.943, 8.041, 24.651], [0.938, 1.045, 24.652], [5.044, 2.794, 24.23], [5.157, 7.803, 20.922], [0.942, 4.541, 24.651], [7.839, 4.493, 21.024], [3.751, 8.044, 24.593], [6.47, 7.959, 19.41], [10.292, 2.794, 24.228], [8.645, 6.63, 16.843], [3.339, 9.771, 18.594], [3.361, 8.156, 17.357], [6.518, 9.792, 22.831], [9.041, 6.295, 22.642], [1.903, 4.683, 14.175], [3.43, 9.084, 12.033], [3.849, 2.618, 13.238], [1.272, 4.614, 18.037], [2.598, 1.481, 15.151], [5.291, 2.864, 15.126], [9.306, 0.729, 15.885], [8.035, 2.842, 18.948], [0.556, 0.711, 14.334], [3.104, 6.441, 16.22], [1.269, 8.389, 17.332], [0.416, 8.81, 19.935], [1.257, 6.779, 14.896], [7.943, 8.325, 13.347], [7.822, 2.78, 15.412], [5.207, 5.438, 15.222], [4.221, 9.309, 15.892], [4.669, 7.166, 18.562], [4.189, 1.587, 16.928]]}, "structure_after_r2SCAN": {"cell_angstrom": [10.5, 10.5, 30.0], "elements": "Si Si O O Si O O Si O Si Si Si O O O O Si Si O O O O Si O O O O O Si O Si O O O O O Si O Si O Si O O O O O O O O O Si O Si Si Si Si O Si O O O O O Si Si O O O O O O Si O O O O O O Hf O O O O O Hf O O Hf O Hf O O Hf O O O Hf Hf O Hf Hf O O Hf O O O O Hf Hf O Hf Hf Hf O O O O Hf O O O O O O O Hf O Hf Hf O O Hf O O O O Hf Hf Hf O Hf O O O O Ac Ac O O O O Ac O O O Pb Pb Ac Ac O O Ac", "tags": "1001111011100101110100101010010110101001110001111110100011100001001110101122122121122222211111211212222112122221212111122211111121222121212111221111111111111111111", "positions_angstrom": [[5.579, 9.616, 14.534], [10.06, 7.42, 6.444], [2.42, 7.739, 7.582], [3.638, 7.882, 9.778], [0.696, 2.425, 10.999], [0.658, 3.36, 9.679], [6.284, 5.649, 10.179], [6.4, 3.985, 6.99], [5.631, 9.698, 10.604], [1.086, 8.387, 18.48], [8.078, 2.232, 11.638], [7.18, 6.887, 6.138], [9.618, 8.591, 7.496], [2.369, 7.347, 18.782], [2.889, 2.609, 8.506], [0.814, 9.286, 9.946], [0.777, 4.257, 13.349], [7.53, 4.682, 9.76], [6.654, 5.325, 6.048], [9.732, 7.596, 11.211], [2.307, 5.9, 5.787], [6.117, 7.909, 5.407], [5.048, 5.28, 11.16], [0.992, 3.598, 6.981], [4.1, 4.326, 10.187], [8.722, 7.001, 5.578], [8.059, 6.341, 12.7], [6.251, 1.048, 8.554], [8.091, 9.01, 7.861], [5.425, 4.565, 12.534], [3.432, 8.661, 8.432], [1.577, 1.079, 10.738], [0.319, 9.514, 12.63], [0.709, 1.144, 8.428], [7.477, 3.33, 10.626], [4.889, 4.062, 7.56], [9.24, 6.093, 11.649], [2.571, 5.163, 8.261], [4.986, 8.916, 6.032], [1.723, 7.437, 11.601], [1.522, 0.122, 9.389], [10.246, 7.431, 18.424], [0.806, 8.001, 5.54], [0.138, 6.085, 7.205], [6.625, 2.439, 6.409], [4.186, 1.242, 11.22], [7.475, 0.862, 11.037], [10.378, 3.373, 14.336], [9.717, 2.07, 11.514], [8.888, 5.422, 10.206], [3.273, 7.738, 11.312], [2.778, 10.134, 8.425], [0.524, 8.55, 11.382], [1.266, 2.675, 8.315], [3.678, 4.028, 8.627], [6.469, 0.862, 6.929], [4.224, 6.551, 11.795], [4.615, 10.323, 11.717], [10.442, 5.252, 12.369], [7.447, 4.266, 8.19], [7.717, 10.283, 6.873], [4.834, 8.659, 7.638], [3.55, 8.438, 5.346], [6.744, 0.105, 9.835], [1.484, 5.181, 7.035], [7.299, 7.582, 7.623], [1.452, 3.099, 12.292], [7.852, 9.521, 9.348], [7.703, 2.429, 13.15], [5.354, 0.035, 6.005], [5.138, 10.56, 13.261], [2.321, 7.546, 5.968], [6.095, 10.488, 19.468], [8.277, 1.656, 20.769], [4.15, 5.142, 24.356], [6.595, 8.636, 24.404], [5.877, 8.099, 14.1], [6.915, 6.884, 22.592], [8.032, 1.636, 22.872], [2.877, 5.203, 20.726], [4.194, 6.881, 22.396], [7.41, 8.6, 17.286], [2.994, 8.703, 20.824], [9.449, 10.384, 22.395], [8.033, 5.135, 22.878], [9.403, 8.637, 24.352], [4.149, 1.637, 24.347], [2.784, 8.633, 22.873], [6.59, 1.632, 24.397], [9.607, 3.408, 20.294], [5.753, 2.866, 19.383], [9.209, 8.674, 15.425], [9.832, 10.629, 20.278], [6.961, 10.338, 14.94], [9.397, 1.638, 24.348], [8.737, 10.61, 18.589], [4.184, 10.253, 20.27], [10.697, 6.884, 23.981], [10.582, 5.064, 19.699], [2.784, 5.136, 22.878], [5.448, 10.382, 23.975], [6.914, 3.386, 22.589], [1.669, 10.385, 22.594], [6.714, 4.78, 18.834], [3.137, 3.453, 18.381], [6.594, 5.131, 24.407], [6.933, 1.41, 17.018], [9.442, 3.39, 22.395], [5.446, 6.883, 23.983], [2.78, 1.636, 22.876], [4.193, 3.392, 22.397], [9.328, 6.649, 20.192], [8.035, 8.634, 22.877], [3.966, 3.528, 20.179], [1.665, 6.884, 22.586], [7.776, 5.812, 15.702], [10.59, 6.128, 16.108], [10.774, 1.837, 20.068], [7.24, 1.572, 18.965], [9.401, 5.142, 24.353], [4.197, 10.382, 22.391], [1.664, 3.385, 22.586], [3.382, 1.606, 20.717], [8.423, 8.559, 20.593], [5.272, 5.315, 20.076], [7.846, 6.568, 18.764], [8.247, 10.283, 16.435], [5.816, 4.721, 17.202], [10.696, 10.384, 23.982], [4.033, 6.987, 20.244], [1.345, 8.632, 24.403], [1.34, 1.636, 24.405], [5.446, 3.385, 23.982], [5.492, 8.387, 20.712], [1.344, 5.132, 24.404], [8.216, 5.058, 20.79], [4.153, 8.635, 24.346], [6.805, 8.549, 19.22], [10.695, 3.385, 23.98], [8.864, 7.099, 16.617], [3.62, 10.218, 18.363], [3.622, 8.54, 17.172], [6.92, 10.383, 22.584], [9.443, 6.886, 22.395], [2.05, 4.98, 14.024], [3.496, 9.173, 12.008], [4.054, 2.68, 13.084], [1.678, 5.214, 17.679], [2.745, 1.701, 14.968], [5.383, 3.2, 15.033], [9.506, 1.159, 15.819], [8.348, 3.38, 18.658], [0.664, 0.917, 14.2], [3.28, 6.779, 16.114], [1.55, 8.941, 17.036], [0.738, 9.419, 19.651], [1.487, 7.14, 14.63], [8.076, 8.555, 13.099], [8.002, 3.19, 15.328], [5.411, 5.765, 14.922], [4.484, 9.688, 15.742], [4.989, 7.66, 18.4], [4.327, 1.88, 16.76]]}, "run_times": ["melt and quench of 2 cells with the learned potential PET-MAD, 64 runs (163 atoms): 2,033 to 6,212 s each on 4 vCPUs (AMD EPYC, Intel Xeon).", "r²SCAN relaxation, 128 runs (163 atoms): 341 to 1,994 s each on 16 vCPUs (AMD EPYC, Intel Xeon).", "HSE06 single point, 4 runs (163 atoms): 802 to 1,280 s each on 16 vCPUs (AMD EPYC, Intel Xeon)."]}